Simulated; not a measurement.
{"formula": "CoNiCuAl", "space_group": "F-43m", "property": "altermagnetism and spin splitting", "method": {"name": "r²SCAN", "program": "dft", "known_error": "Its classing of a given order agreed with a second analysis for all 137 antiferromagnets in our tests, so it is as sure as the calculated order and structure."}, "notes": ["In the calculated order, spins are opposed in half of the Co–Co pairs at 4.02 Å and in all at 5.68 Å. The real crystal's pattern can be another.", "The remaining notes are on the crystal's structure and ground state.", "r²SCAN puts the magnetic metals Cr, Fe and Co too low in energy beside many of their compounds, so one that has been made can seem unstable, most of all where that element is among its competing phases.", "r²SCAN can give a metal moments that are too large, or that the real one lacks, and can choose the wrong order."], "values": {"is_altermagnet": false, "largest_spin_moment_within_a_sphere_μB": 1.42}, "structure": {"cell": {"a": 5.683}, "sites": [["Co", "4a", 0, 0, 0], ["Ni", "4b", 0.5, 0.5, 0.5], ["Cu", "4c", 0.25, 0.25, 0.25], ["Al", "4d", 0.75, 0.75, 0.75]], "relaxed_in": "r²SCAN", "starting_structure": "a calculated one from the Alexandria database"}, "ground_state": {"method": "r²SCAN", "program": "dft", "energy_above_hull_meV_per_atom": 108, "magnetic_order": "antiferromagnetic"}, "notes_on_the_results": {"notes": ["It isn't an altermagnet, since a translation takes one spin's atoms to the other's, which makes the two spins' bands the same at every k-point. None of the orders that were searched is one."]}}